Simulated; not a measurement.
{"formula": "SrSnO3", "space_group": "Imma", "property": "point defect", "of": {"defect": "interstitial O"}, "method": {"name": "r²SCAN supercell at one k-point, searched from several starting structures in PBEsol, corrected for its size, and set against HSE06's band edges, with the energies of the states that are stable or nearly so from a larger supercell of 130 atoms", "program": "VASP 6.6.1, with our DFT code for the band edges and the permittivity, and pydefect 0.10.1 for the correction", "known_error": "This sort of defect wasn't checked systematically, but donors' levels deeper than 0.1 eV were 0.4 eV from measured ones on average, and anion vacancies' 0.6 eV; formation energies were 0.5 eV off for Schottky and Frenkel pairs, nearly all in halides, and a like calculation of neutral oxygen vacancies was 0.8 eV off; those tests had no larger supercell."}, "notes": ["Charges from +2 to −2 were calculated, in a supercell of 60 atoms whose images lie 9.9 Å apart. There, at one mean-value k-point, away from Γ, VASP relaxed 30 defect structures with PBEsol, and then, with r²SCAN, the best at each charge that the defect held. A relaxation stops, often at its first step in the second functional, once it is predicted to gain under 4 meV more in the first or 8 meV in the second, and that gain is counted. One that runs out of steps may have up to 50 meV left. The size correction (after Kumagai and Oba) uses a static permittivity of 13 to 22 by axis.", "O₂ is taken as no richer than at 1000 K and 1 bar, and all else is at 0 K.", "The remaining notes are on the crystal's structure and ground state.", "The gap in r²SCAN is typically 20 to 30% too narrow, by our tests."], "caution": "Some of these results are doubtful; see the notes after them.", "structure": {"cell": {"a": 5.717, "b": 8.051, "c": 5.763}, "sites": [["Sr", "4e", 0, 0.25, 0.4927], ["Sn", "4a", 0, 0, 0], ["O", "4e", 0, 0.25, 0.9268], ["O", "8g", 0.25, 0.0402, 0.25]], "relaxed_in": "r²SCAN", "starting_structure": "a calculated one from the Materials Project"}, "values": {"host_band_gap_eV": 3.47, "stable_charges": [1, 0, -2], "further_charges_may_be_stable": true, "transition_levels": [{"charges": "+1/0", "above_valence_band_eV": 1.04, "below_conduction_band_eV": 2.43}, {"charges": "0/-2", "above_valence_band_eV": 2.77, "below_conduction_band_eV": 0.7}], "formation_energy_with_fermi_level_at_valence_band_top_eV": {"+1": 1.91, "0": 2.96, "-1": 5.88, "-2": 8.5}, "formation_energy_with_fermi_level_in_mid_gap_eV": 2.96, "growth_for_these_energies": {"favours_the_defect": "most", "chemical_potentials_from_elements_at_0_K_eV": {"O": -1.1}, "in_equilibrium_with": ["O₂ gas at 1000 K and 1 bar"]}, "opposite_growth": {"chemical_potentials_from_elements_at_0_K_eV": {"O": -3.14}, "in_equilibrium_with": ["elemental Sn", "solid Sr₃Sn₂O₇ from the Materials Project"], "adds_to_formation_energy_eV": 2.04}, "unpaired_electrons": {"+1": 1, "0": 0, "-2": 0}, "capture_of_a_carrier": {"charge_before": 1, "captures": "electron", "zero_phonon_line_eV": 2.43, "relaxation_energy_eV": 0.83, "mean_phonon_energy_meV": 70, "huang_rhys_factor": null, "classical_barrier_to_nonradiative_capture_eV": 0.77, "emission_peak_if_radiative_eV": 1.6, "emission_width_at_300_K_eV": 0.61}}, "ground_state": {"method": "r²SCAN", "program": "our DFT code", "energy_above_hull_meV_per_atom": 0, "magnetic_order": "none"}, "notes_on_the_results": {"notes": ["The perfect crystal gains by a distortion that a defect or a carrier set off in another calculation, so it is probably unstable at 0 K, and these numbers are for the undistorted form.", "Aligned by the mean electrostatic potential, HSE06's valence-band top lies 0.81 eV below r²SCAN's, and its conduction-band bottom 0.08 eV above r²SCAN's, whose gap is 2.58 eV with the supercell's settings. These values leave out spin–orbit coupling, which hardly changes the ground state's gap. Unless it is said below, a deep level stays put while those edges move, so its depth changes by that edge's shift.", "With r²SCAN, VASP also relaxed the states that are stable or nearly so in a larger supercell, of 130 atoms whose images lie 12.7 Å apart, and corrected them likewise. That changed their energies by −0.08 eV at +2, −0.09 eV at +1, −0.02 eV at 0, −0.02 eV at −1 and −0.15 eV at −2. The results include those changes, while the structures, the relaxation that follows a capture and any other state's energy are the first cell's. Counting from the valence-band top, the first cell alone gave (+2/+1) at 0.10 eV; (+1/0) at 0.97 eV; (0/−2) at 2.84 eV. Not all of that is settled.", "The level (0/−2) takes more than one electron at once (negative U), and there the charge −1 lies 0.15 eV higher.", "At a charge of −2, it has 2 Sn at 2.11 to 2.14 Å, 2 Sr at 2.34 to 2.39 Å and 3 O at 2.38 to 2.57 Å, and one O atom has moved 1.2 Å away from it. At a charge of 0, it has 1 O at 1.48 Å, and one O atom has moved 0.7 Å away from it. At a charge of +1, with one unpaired electron and 58% of the atoms' spin on two O, it has 1 O at 1.39 Å. At a charge of +2, it has 1 O at 1.45 Å.", "From its element at 0 K, whatever else that would form, it costs 1.10 eV less.", "At a charge of +1 the defect can capture an electron from the conduction-band bottom, which frees 2.43 eV. The atoms then move, by 5.8 amu^½ Å in mass-weighted distance, and give 0.83 eV to phonons, so the emission peaks at 1.60 eV. Of that relaxation, 0.38 eV is the correction for the cell's size, mostly for the ions' polarisation beyond it. The motion and its forces are only those within the cell. By the forces that set off that motion, the phonons' mean energy is 70 meV, and so the Huang–Rhys factor is 12. That makes the band 0.57 eV wide at half its height in the cold, and 0.61 eV at 300 K. The two states' parabolas cross 0.77 eV up, which is the classical barrier to capture without light. Any error in HSE06's gap passes into these energies. Stiff modes rule the phonons' mean energy, and far softer ones the atoms' motion, so that Huang–Rhys factor can't be trusted. In our tests in GaN, this method's emission peaks were 0.15 to 0.9 eV too low.", "At a charge of +2, 0 and −2 at least one starting structure didn't settle, or rearranged the whole cell, and is left out.", "At a charge of +2, but for the move of the valence-band top to HSE06's, holes are bound hardly more deeply than in the perfect crystal, if at all, and may lie on the host. So that charge isn't counted. Whether a charge more positive than +1 is stable isn't known, since that turns on an energy that this method can't give.", "These numbers aren't settled, and are only for information. With the Fermi level at the valence-band top, the formation energy came out at 1.83 eV at a charge of +2. Counted from the valence-band top, the runs put the level (+2/+1) at 0.08 eV.", "Each charge's spin was chosen at a k-point that splits degenerate levels, and in PBEsol unless another came close there, so a higher one may be the true one. Only its likeliest places were calculated, so a lower one may have been missed. Only the nearest neighbours are listed, so longer bonds may be left out. HSE06 often makes so wide a gap too narrow, by a few tenths of an eV or, in the widest, by over 2 eV, so levels may lie further from one edge or both than is given, and one just inside the true gap may be missed. The edges' error also passes into the formation energies of charged states, and of those with a shallow or localised carrier.", "Another form of this crystal is 4 meV per atom lower, so this one may be unstable to a distortion that this supercell can't hold."]}, "run_times": {"this_property": ["Our DFT code, r²SCAN single point (10 atoms, 4×4×4 k-mesh): 7 s on 4 vCPUs (AMD EPYC).", "Our DFT code, HSE06 single point with band energies (10 atoms, 4×4×4 k-mesh, bands at 1 k-point): 32 s on 16 vCPUs (AMD EPYC).", "Our DFT code, r²SCAN single point with band energies (10 atoms, 5×5×5 k-mesh, bands at 4 k-points): 8 s on 4 vCPUs (AMD EPYC).", "Our DFT code, r²SCAN DFPT Γ-point phonons, permittivity and Born charges with their ground state (10 atoms, 5×5×5 k-mesh, further k-points of its own for the field's response): 25 s on 16 vCPUs (AMD EPYC).", "pydefect, finite-size charge corrections, 30 runs: 2 to 4 s each on 4 vCPUs (AMD EPYC), summing to 83 s.", "Its runs, timed or not, include those on the perfect crystal, and any on an element, but not those behind its hull of competing phases."]}}